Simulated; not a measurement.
{"material": "amorphous Ge₀.₅Ti₀.₅O₁.₄₅N₀.₃₆ on Si", "family": "amorphous insulators on silicon, germanium and other cubic channels", "design": {"channel": "Si", "host": "Ti", "guest": "Ge", "share": 0.5, "nitrogen": 0.2}, "what": "one cell of amorphous Ge₀.₅Ti₀.₅O₁.₄₅N₀.₃₆", "formula": "Ti20Ge20N14O59", "method": "Quenched from the melt with the learned potential PET-MAD, which also gave the vibrations, and relaxed with its cell in r²SCAN (our DFT code). The gap with vibrations is from one snapshot, so its difference from the gap at rest is noisy. A gap is at Γ. It passes over one filled level for every 20 anions, and up to as many empty ones that are spread over fewer than ten atoms. The optical permittivity is from r²SCAN in VASP.", "check_against_measurements": {"summary": "This method failed its check, against internal photoemission from one group on 12 channels and photoemission from seven groups on silicon. Between channels, a change in the insulator's conduction edge over the channel's valence edge was 0.68 eV off (root mean square), where 0.5 was allowed and predicting no change gives 0.70. A change of insulator was 0.69 eV off for electrons, against 0.64, and 0.87 for holes, against 0.92. Without silica, both were about twice as far off as predicting no change. Against internal photoemission, the conduction edges of insulators other than silica lay 0.5 eV too low on silicon, on average, and 0.5 eV too high on germanium. Barriers for holes were 0.7 eV too high on average, and Al₂O₃'s and HfO₂'s on silicon 0.9 to 2.3 eV too high. Nine of the alloy channels weren't compared, SiGe among them. The channel's gap, which the barrier for electrons subtracts, is unchecked, as are the density, the permittivity and the bonds.", "properties": {}}, "caveats": ["By our own rule, a cell is partly crystallised if its cations' strongest Bragg peak is over half a perfect crystal's. Glassy ones have 0.15 to 0.4 of it, and some lie between.", "The hybrid's gaps of these glasses can miss those of real films by about 2 eV either way. Silica's is 9.9 eV against a measured 8.9 (Afanas'ev and Stesmans, 2000)."], "quench_ps": 15.3, "partly_crystallised": false, "density_g_cm3": 3.601, "optical_permittivity_zz": 3.979, "gap_ev": {"r2scan": 3.073, "hse06": 3.957, "dielectric_dependent_pbe0": 4.733, "dielectric_dependent_pbe0_with_vibrations": 4.631}, "cations": {"Ge": {"anions_around": 4.05, "median_bond_angstrom": 1.769}, "Ti": {"anions_around": 5.0, "median_bond_angstrom": 1.898}}, "largest_force_left_ev_angstrom": 0.044, "structure_from_learned_potential": {"lattice_angstrom": [[11.751, 0.0, 0.0], [0.0, 11.751, 0.0], [0.0, 0.0, 11.751]], "sites_fractional": [["O", 0.0802, 0.8387, 0.759], ["O", 0.2927, 0.0647, 0.883], ["O", 0.9178, 0.9442, 0.3425], ["O", 0.7738, 0.1358, 0.4985], ["Ti", 0.4607, 0.6367, 0.535], ["Ge", 0.2169, 0.5554, 0.6071], ["Ge", 0.5406, 0.6292, 0.9717], ["Ti", 0.6461, 0.5037, 0.7371], ["O", 0.469, 0.0214, 0.0201], ["O", 0.4306, 0.8633, 0.231], ["N", 0.3616, 0.2866, 0.4235], ["Ti", 0.783, 0.2256, 0.8954], ["O", 0.5171, 0.2444, 0.1388], ["N", 0.1778, 0.395, 0.5892], ["O", 0.9438, 0.7967, 0.5357], ["Ti", 0.6718, 0.2429, 0.175], ["Ge", 0.4984, 0.7762, 0.7566], ["O", 0.8153, 0.3783, 0.8961], ["O", 0.9369, 0.4736, 0.5455], ["Ge", 0.9266, 0.4753, 0.8978], ["O", 0.469, 0.9158, 0.8005], ["Ge", 0.849, 0.0221, 0.2292], ["O", 0.7796, 0.6658, 0.1506], ["Ge", 0.2248, 0.1214, 0.7665], ["O", 0.4517, 0.6925, 0.8715], ["O", 0.2912, 0.0956, 0.6363], ["Ge", 0.2623, 0.501, 0.2669], ["O", 0.3777, 0.1253, 0.2466], ["O", 0.0871, 0.0722, 0.7511], ["O", 0.7627, 0.5033, 0.3791], ["O", 0.8881, 0.617, 0.9017], ["N", 0.1434, 0.5724, 0.1888], ["O", 0.646, 0.7725, 0.728], ["Ge", 0.2152, 0.3165, 0.4525], ["O", 0.729, 0.7988, 0.9543], ["N", 0.5777, 0.2738, 0.3479], ["N", 0.1292, 0.1959, 0.0394], ["O", 0.2786, 0.5196, 0.7406], ["O", 0.1447, 0.185, 0.4615], ["Ti", 0.4762, 0.7168, 0.2646], ["Ti", 0.7799, 0.7074, 0.8427], ["Ti", 0.7926, 0.531, 0.5441], ["O", 0.9067, 0.1408, 0.921], ["Ti", 0.6182, 0.8599, 0.4223], ["O", 0.1175, 0.7731, 0.3644], ["O", 0.1135, 0.6582, 0.6068], ["O", 0.7039, 0.3879, 0.1912], ["O", 0.2914, 0.8481, 0.9594], ["Ti", 0.1416, 0.8247, 0.9892], ["O", 0.5365, 0.5704, 0.661], ["Ti", 0.9879, 0.963, 0.797], ["Ge", 0.2094, 0.2878, 0.9594], ["Ti", 0.5037, 0.1679, 0.9909], ["O", 0.7088, 0.8985, 0.5439], ["N", 0.036, 0.9514, 0.9563], ["O", 0.7866, 0.9242, 0.1366], ["O", 0.4147, 0.7489, 0.6377], ["Ti", 0.7717, 0.7829, 0.6183], ["Ge", 0.2859, 0.3714, 0.7116], ["O", 0.1192, 0.6716, 0.9653], ["Ti", 0.4895, 0.331, 0.5051], ["Ti", 0.6287, 0.449, 0.3216], ["O", 0.4929, 0.4972, 0.0189], ["Ge", 0.3843, 0.953, 0.9153], ["O", 0.1295, 0.9204, 0.5473], ["N", 0.2398, 0.4408, 0.9934], ["O", 0.5716, 0.2096, 0.5677], ["Ti", 0.0069, 0.3761, 0.6384], ["O", 0.781, 0.6054, 0.6902], ["N", 0.7273, 0.189, 0.7502], ["O", 0.8822, 0.0157, 0.6894], ["Ti", 0.7576, 0.6563, 0.3049], ["Ge", 0.4268, 0.264, 0.2772], ["O", 0.5895, 0.3756, 0.8013], ["O", 0.1712, 0.4234, 0.3586], ["Ge", 0.9738, 0.8133, 0.3838], ["O", 0.4184, 0.3359, 0.6538], ["N", 0.328, 0.649, 0.2759], ["O", 0.9027, 0.6976, 0.3284], ["O", 0.006, 0.4442, 0.7739], ["Ge", 0.8229, 0.1413, 0.6387], ["Ge", 0.6562, 0.1377, 0.4043], ["Ti", 0.4197, 0.9945, 0.3144], ["Ge", 0.3785, 0.4137, 0.0576], ["Ge", 0.1854, 0.7154, 0.2414], ["Ge", 0.0201, 0.0953, 0.0203], ["O", 0.373, 0.2753, 0.99], ["O", 0.3192, 0.5788, 0.5043], ["N", 0.3699, 0.3995, 0.212], ["O", 0.705, 0.4239, 0.6052], ["Ge", 0.0741, 0.8014, 0.6166], ["O", 0.5897, 0.5868, 0.2673], ["N", 0.5037, 0.7473, 0.4252], ["Ti", 0.7095, 0.7941, 0.1071], ["N", 0.7426, 0.128, 0.2695], ["N", 0.2169, 0.2722, 0.8027], ["O", 0.5538, 0.7227, 0.0892], ["O", 0.011, 0.4536, 0.0159], ["Ge", 0.13, 0.5413, 0.0389], ["O", 0.8606, 0.8069, 0.7502], ["O", 0.9561, 0.0932, 0.1563], ["O", 0.6734, 0.1932, 0.0111], ["O", 0.9354, 0.2445, 0.6345], ["Ti", 0.2095, 0.0478, 0.5133], ["O", 0.6573, 0.5913, 0.8826], ["O", 0.5057, 0.1609, 0.837], ["Ti", 0.5755, 0.2407, 0.7251], ["O", 0.6744, 0.798, 0.2854], ["O", 0.7383, 0.6845, 0.4901], ["O", 0.5276, 0.4771, 0.4533], ["O", 0.1529, 0.8225, 0.1434], ["O", 0.3073, 0.9847, 0.4189], ["N", 0.5624, 0.0103, 0.3924]]}, "structure_after_r2scan": {"lattice_angstrom": [[11.952, 0.241, 0.011], [0.241, 11.402, 0.003], [0.011, 0.003, 12.019]], "sites_fractional": [["O", 0.0656, 0.846, 0.7486], ["O", 0.286, 0.0591, 0.8887], ["O", 0.9167, 0.9454, 0.3326], ["O", 0.7698, 0.1397, 0.492], ["Ti", 0.4569, 0.6384, 0.5347], ["Ge", 0.2112, 0.5628, 0.6051], ["Ge", 0.5415, 0.6202, 0.9683], ["Ti", 0.6493, 0.5049, 0.7318], ["O", 0.4724, 0.0146, 0.0209], ["O", 0.4333, 0.862, 0.2268], ["N", 0.3648, 0.2871, 0.4296], ["Ti", 0.7884, 0.2203, 0.887], ["O", 0.5318, 0.2325, 0.144], ["N", 0.1767, 0.3982, 0.592], ["O", 0.9352, 0.8078, 0.5294], ["Ti", 0.6829, 0.2399, 0.1573], ["Ge", 0.4935, 0.773, 0.7568], ["O", 0.8253, 0.3733, 0.8949], ["O", 0.938, 0.4855, 0.5449], ["Ge", 0.9315, 0.4741, 0.8941], ["O", 0.4608, 0.9153, 0.8044], ["Ge", 0.8496, 0.0171, 0.2179], ["O", 0.7768, 0.6541, 0.1478], ["Ge", 0.2329, 0.1215, 0.7681], ["O", 0.4521, 0.6845, 0.8685], ["O", 0.2961, 0.0908, 0.6406], ["Ge", 0.2642, 0.5003, 0.2683], ["O", 0.3864, 0.1242, 0.2532], ["O", 0.0937, 0.0876, 0.7505], ["O", 0.7601, 0.4985, 0.3836], ["O", 0.8852, 0.6188, 0.8946], ["N", 0.1479, 0.5736, 0.1877], ["O", 0.6391, 0.7734, 0.7323], ["Ge", 0.2201, 0.32, 0.4582], ["O", 0.719, 0.8003, 0.9563], ["N", 0.574, 0.2736, 0.3628], ["N", 0.1204, 0.2071, 0.0401], ["O", 0.2651, 0.5326, 0.7405], ["O", 0.1512, 0.1871, 0.4653], ["Ti", 0.471, 0.7121, 0.2666], ["Ti", 0.7715, 0.7121, 0.8422], ["Ti", 0.7908, 0.535, 0.543], ["O", 0.9133, 0.1287, 0.906], ["Ti", 0.623, 0.8465, 0.4263], ["O", 0.1081, 0.7699, 0.3639], ["O", 0.1051, 0.6664, 0.5945], ["O", 0.6993, 0.3856, 0.1993], ["O", 0.2998, 0.8408, 0.9741], ["Ti", 0.1498, 0.8281, 0.9998], ["O", 0.5383, 0.5728, 0.6593], ["Ti", 0.9939, 0.9835, 0.7958], ["Ge", 0.2146, 0.2842, 0.9632], ["Ti", 0.5102, 0.1624, 0.9944], ["O", 0.6924, 0.9072, 0.553], ["N", 0.0501, 0.9523, 0.9516], ["O", 0.7882, 0.9131, 0.1341], ["O", 0.415, 0.7544, 0.6372], ["Ti", 0.7601, 0.7888, 0.6233], ["Ge", 0.2807, 0.3795, 0.7166], ["O", 0.1185, 0.6761, 0.9699], ["Ti", 0.4857, 0.3333, 0.5158], ["Ti", 0.6283, 0.4427, 0.3319], ["O", 0.494, 0.4848, 0.0141], ["Ge", 0.3838, 0.9475, 0.9232], ["O", 0.1269, 0.9276, 0.5423], ["N", 0.2434, 0.4392, 0.9996], ["O", 0.5676, 0.2112, 0.5812], ["Ti", 0.0058, 0.379, 0.6326], ["O", 0.777, 0.6078, 0.6867], ["N", 0.732, 0.1845, 0.7463], ["O", 0.8954, 0.0211, 0.6788], ["Ti", 0.7567, 0.648, 0.2974], ["Ge", 0.4334, 0.2636, 0.2881], ["O", 0.5936, 0.3752, 0.7961], ["O", 0.1768, 0.4294, 0.3633], ["Ge", 0.9659, 0.8093, 0.3815], ["O", 0.4111, 0.3459, 0.6567], ["N", 0.3239, 0.6518, 0.2802], ["O", 0.8957, 0.6918, 0.3301], ["O", 0.0048, 0.4388, 0.77], ["Ge", 0.822, 0.1452, 0.6279], ["Ge", 0.6608, 0.1325, 0.3917], ["Ti", 0.4269, 0.9884, 0.3203], ["Ge", 0.3802, 0.4097, 0.0626], ["Ge", 0.1821, 0.7194, 0.2439], ["Ge", 0.0252, 0.0965, 0.0167], ["O", 0.3754, 0.2636, 0.0037], ["O", 0.3178, 0.5821, 0.5103], ["N", 0.3754, 0.3982, 0.2143], ["O", 0.7122, 0.4227, 0.6036], ["Ge", 0.0615, 0.8138, 0.6089], ["O", 0.5871, 0.5828, 0.2715], ["N", 0.4995, 0.7502, 0.4234], ["Ti", 0.7033, 0.7878, 0.1053], ["N", 0.7433, 0.1264, 0.2608], ["N", 0.2304, 0.2745, 0.8104], ["O", 0.5545, 0.713, 0.0851], ["O", 0.015, 0.4567, 0.0107], ["Ge", 0.1303, 0.5422, 0.0418], ["O", 0.8452, 0.8114, 0.749], ["O", 0.9426, 0.097, 0.1393], ["O", 0.6823, 0.1924, 0.0023], ["O", 0.9289, 0.2508, 0.6211], ["Ti", 0.2183, 0.0465, 0.5165], ["O", 0.6591, 0.5861, 0.8806], ["O", 0.508, 0.1586, 0.8447], ["Ti", 0.5772, 0.2345, 0.731], ["O", 0.6724, 0.7917, 0.283], ["O", 0.7294, 0.694, 0.4903], ["O", 0.5263, 0.4815, 0.4599], ["O", 0.1527, 0.8338, 0.1512], ["O", 0.3185, 0.9797, 0.4262], ["N", 0.5707, 0.0045, 0.3859]]}, "run_times": ["r²SCAN and HSE06 on the channel's crystal in our DFT code (8 atoms): 26 s on 16 vCPUs (Intel Xeon).", "melt, quench and vibrations of the glass with PET-MAD, 6 runs (113 atoms): 2,530 to 3,246 s each on 4 vCPUs (AMD EPYC).", "r²SCAN relaxation of the glass in our DFT code, 6 runs (113 atoms): 341 to 822 s each on 16 vCPUs (AMD EPYC, Intel Xeon).", "levels of the glass in our DFT code, once with HSE06 and twice with dielectric-dependent PBE0, 6 runs (113 atoms): 403 to 1,390 s each on 16 vCPUs (AMD EPYC, Intel Xeon).", "melt and quench of the insulator on the channel with PET-MAD, 10 runs (227 atoms): 1,005 to 5,344 s each on 16 vCPUs (AMD EPYC).", "r²SCAN relaxation of the stack in our DFT code, 10 runs (227 atoms): 140 to 290 s each on 16 vCPUs (AMD EPYC, Intel Xeon)."]}